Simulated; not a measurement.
{"formula": "Sr3Ge2P4", "space_group": "P2_1/c", "property": "band gap under pressure", "method": {"name": "r²SCAN+rVV10, from cells of slightly less and more volume with the shape and atoms relaxed, at 0 K", "program": "dft", "known_error": "In our tests of r²SCAN on nine mostly stiff crystals without moments, the gap's dE/d ln V was on average 1.0 eV from the measured one and its dE/dP 7 meV per GPa, though a soft crystal's error per GPa can be many times that."}, "notes": ["The remaining notes are on the crystal's structure and ground state.", "The gap in r²SCAN+rVV10 is typically 20 to 30% too narrow, by our tests."], "values": {"gap_slope_with_pressure_meV_per_GPa": -35.3, "gap_slope_with_log_volume_eV": 1.92, "least_direct_gap_slope_with_log_volume_eV": 1.85, "hydrostatic_bulk_modulus_GPa": 54.5}, "structure": {"cell": {"a": 7.447, "b": 18.101, "c": 7.25, "beta": 112.02}, "sites": [["Sr", "4e", 0.2163, 0.1845, 0.0108], ["Sr", "4e", 0.2566, 0.0645, 0.5118], ["Sr", "4e", 0.261, 0.5581, 0.5051], ["Ge", "4e", 0.212, 0.6274, 0.0263], ["Ge", "4e", 0.3138, 0.7411, 0.9088], ["P", "4e", 0.0105, 0.5604, 0.7577], ["P", "4e", 0.048, 0.6853, 0.2187], ["P", "4e", 0.4904, 0.5685, 0.2374], ["P", "4e", 0.4959, 0.7006, 0.718]], "relaxed_in": "r²SCAN+rVV10", "starting_structure": "a measured one from the Crystallography Open Database"}, "ground_state": {"method": "r²SCAN+rVV10", "program": "dft", "energy_above_hull_meV_per_atom": 0, "band_gap_eV": 1.12, "magnetic_order": "none"}, "notes_on_the_results": {"notes": ["With 2% less and more volume (steps of 0.02 in ln V), and the shape and atoms relaxed, the pressure changes by +1.14 and −1.04 GPa, which is a bulk modulus of 54.5 GPa. Each 1% of volume changes a by 0.36%, b by 0.35% and c by 0.30%, and the angles too.", "The r²SCAN+rVV10 gap changes by −39 meV when squeezed and by +38 meV when stretched, so dE/d ln V is 1.92 eV and dE/dP is −35.3 meV per GPa.", "The least direct gap changes by −38 meV when squeezed and by +36 meV when stretched, so its dE/d ln V is 1.85 eV and its dE/dP is −34.0 meV per GPa."]}, "run_times": {"this_property": ["r²SCAN+rVV10 relaxation in a fixed cell, 7 runs (36 atoms, 40 k-points): from 59 s (3 steps) to 91 s (5 steps) on 16 vCPUs (AMD EPYC), summing to 8.4 min.", "r²SCAN+rVV10 single point with band energies, 3 runs (36 atoms, 12 k-points): from 35 s (bands at 33 k-points) to 47 s (bands at 47 k-points) on 16 vCPUs (AMD EPYC), summing to 2.1 min.", "Together these used 2.8 vCPU-hours."]}}